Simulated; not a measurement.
{"fragment": "SiHF2", "formula": "SiHF2", "face": "NbSi₂(10-12)", "about": "Part of a network of reactions for the thermal atomic layer deposition of NbSi2 on itself. The slab was cut from the crystal at rev-vdW-DF2's lattice (a = 4.810, c = 6.607 Å), and is 7.6 Å thick, with its lowest 52% of atoms held and Si outermost. In rev-vdW-DF2 it had the lowest surface energy, by only 1 to 3%, of 24 endings of 6 low-index faces that aren't polar, each in its smallest cell, at chemical potentials midway between those of the film's equilibria with its two neighbouring solids. In rev-vdW-DF2's tests of this slab with Cl, CO and an adatom, a finer k-mesh than the energies' moved an energy of adsorption by up to 0.006 eV (0.5%), a wider cell (where the site was the same) by 0.01 eV (1.0%), and more held layers by 0.03 eV (2.5%), where the percentages are of those energies' mean size.", "method": "Plane-wave PAW DFT. rev-vdW-DF2 made the structures and vibrations, from starts that learned potentials proposed, and r²SCAN+rVV10, optB88-vdW and RPBE are single points on those structures. optB88-vdW is close kin to rev-vdW-DF2, so their agreement shows little, and RPBE has no dispersion, so it binds large fragments too weakly. A star marks what is adsorbed. Each fragment is alone in its cell on a clean face, where a film that grows is crowded and rough. Energies are electronic, with no zero-point energy unless they say so. The slab is Nb27Si60, with its lowest 45 atoms held, in a cell of 1.53 nm² by 22.5 Å, with a dipole correction. Its k-mesh is 2×2 shifted for structures and 3×3 shifted for energies, which are extrapolated from a Gaussian smearing of 0.2 eV. Each energy had a search for lower electronic states. rev-vdW-DF2's also tested for a magnet, and the other methods have spin only where it found one. Free molecules and solids were relaxed in rev-vdW-DF2 too, in cells and meshes of their own, and each method has one cutoff for them and the slab. Atoms count as bonded within 1.22 times the sum of their covalent radii plus 0.1 Å, and hollows of different stacking aren't told apart. Wavenumbers are with the slab held still, so by the reduced mass the stretch of a bond to one of its atoms is too low, by up to about half where that atom is much the lighter.", "search": "The learned potential PET-MAD relaxed 48 starts, which were made by docking it at random sites. It then tried 32 changes to the lowest. Another learned potential relaxed 96 more starts. DFT relaxed 5 of the proposed structures.", "known_errors": ["Against 9 binding energies of H, O and small molecules on Ru, Rh and Ir, derived from measurements, the mean absolute error was 0.33 eV (29% of the mean size) in rev-vdW-DF2, 0.49 (43%) in r²SCAN+rVV10, 0.33 (29%) in optB88-vdW and 0.29 (25%) in RPBE. In rev-vdW-DF2, all of them were too strong. RPBE's error is mostly that of NH₃ and two alkanes, which it binds too weakly or not at all. In rev-vdW-DF2, 7 differences between them of over 0.2 eV (0.61 on average) were 25% off, and 100% had the right sign. So rev-vdW-DF2 missed our pass mark (0.2 eV and 25%, with differences under 50% off and 85% right in sign). Trends between faces are barely tested. No measured case had a halogen, a precursor or a large ligand, or was on Mo or a compound.", "A random 75 early fragments were searched again, about three times as hard and from another seed. In rev-vdW-DF2 that found a state over 0.1 eV lower (3% of a mean formation energy) in 6 of them, by at most 0.8 eV. The larger ones among them had had about 50 to 65 starts on PET-MAD, where later ones have 112."], "first_starts_that_became_something_else_on_PET-MAD": {"SiHF* + F*": 1}, "formation_energy_eV": {"reaction": "2 HF(g) + SiH4(g) → SiHF2* + 2.5 H2(g)", "rev-vdW-DF2": -3.18, "r²SCAN+rVV10": -3.32, "optB88-vdW": -3.18, "RPBE": -2.34, "range": "0.98 eV, 33% of their mean size (0.14 eV without RPBE)", "signs": "agree"}, "in_rev-vdW-DF2": {"bonded": "Si to 2 Nb and 1 Si; H to 1 Nb", "bonds_to_the_slab_Å": {"Si2–Nb(s)": [2.62, 2.85], "Si2–Si(s)": [2.83], "H3–Nb(s)": [1.94]}, "own_bonds_Å": {"F1–Si2": 1.63, "Si2–H3": 1.64, "Si2–F4": 1.62}, "bader_charge_e": -0.52, "bader_charges_e": {"F1": -0.87, "Si2": 1.84, "H3": -0.63, "F4": -0.85}, "work_function_eV": {"clean": 4.98, "with_it": 5.25}, "d_band_centre_of_the_bonded_atoms_when_clean_eV": 0.62, "largest_move_of_a_slab_atom_Å": 0.18, "wavenumbers_cm-1": "66 94 106 165 171 266 355 635 769 807 1278 1486", "poses_and_their_eV_above_it_on_the_structures_mesh": [["Si to 2 Nb and 1 Si; H to 1 Nb", 0.0], ["Si to 2 Nb and 1 Si; H to 1 Nb", 0.02], ["Si to 1 Nb and 1 Si; H to 1 Nb", 0.02], ["Si to 2 Nb and 1 Si; H to 1 Nb", 0.06], ["Si to 1 Nb and 1 Si; H to 1 Nb", 0.08]], "structure_Å": "F1 0.00 0.00 2.07; Si2 1.37 0.39 1.28; H3 0.91 1.90 0.86; F4 2.30 0.78 2.55; Nb(s) 1.15 1.99 -1.07; Nb(s) 2.52 -0.86 -0.72; Si(s) 3.63 1.50 -0.03"}, "run_times": ["a search for a fragment's poses with the learned potential PET-MAD (91 atoms): 232 s on 16 vCPUs (AMD EPYC).", "relaxations with a learned potential, and not DFT (91 atoms): 13 s on one shared H100.", "rev-vdW-DF2 relaxation of a slab, 6 runs (87 to 91 atoms): 33 to 79 s each on 16 vCPUs (AMD EPYC).", "rev-vdW-DF2 single point on a slab, with a search for lower electronic states, 3 runs (87 to 91 atoms): 16 to 230 s each on 16 vCPUs (AMD EPYC).", "r²SCAN+rVV10 single point on a slab, with a search for lower electronic states, 2 runs (87 to 91 atoms): 126 to 132 s each on 16 vCPUs (AMD EPYC).", "optB88-vdW single point on a slab, with a search for lower electronic states, 2 runs (87 to 91 atoms): 32 to 36 s each on 16 vCPUs (AMD EPYC).", "RPBE single point on a slab, with a search for lower electronic states, 2 runs (87 to 91 atoms): 31 to 33 s each on 16 vCPUs (AMD EPYC).", "rev-vdW-DF2 force constants of an adsorbate by finite differences in the DFT code (91 atoms): 333 s on 16 vCPUs (AMD EPYC)."]}